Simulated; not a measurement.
{"formula": "Ba2LaCu2NbO8", "space_group": "I4/mcm", "property": "orbital make-up of the electronic states", "method": {"name": "r²SCAN+U (U = 3 eV on Cu), with Löwdin's projections of the states", "program": "our DFT code", "known_error": "In our tests on eleven compounds of Cr to Ni, VASP's U, which acts on other orbitals than our DFT code's, gave the d states 1 to 9 points more of the valence edge, in one made the lowest empty state another band's, and moved the d states' centre up by up to 0.4 eV and the anion's p down by up to 0.6 in the five where those were compared, while another choice of orbitals often changes a share by 10 to 60% of itself."}, "notes": ["Our DFT code projects the states on free atoms' orbitals, made orthogonal by Löwdin's method, and our own script averages over energy, so counts and shares are approximate.", "A shell's centre is the mean energy of the middle 80% of its filled states, over all its element's atoms, and its marks are the means around their 10% and 90% points. Its count includes its share of the bonds, so a formally empty shell has one too.", "What a shell has below the lowest energy that is counted, as in the 2s bands of N, O and F, is left out, so its count can be short.", "Energies are from the valence-band top, and states are counted down to −12 eV, or −17 for Ba 5p. A shell may have gaps between its marks, so its centre is a mean and needn't be a level. Weight in a distant band can pull a mark far out, and the centre too.", "The U lowers the filled states of the shell that it acts on and raises the empty ones, so these figures depend on its size.", "The shares of the highest filled and the lowest empty state are means over any states that are degenerate with them. Those within 0.3 eV can differ, since a flatter band nearby can outweigh that state.", "The rest of the states lies in shells that aren't named, such as most elements' outer s, or in no orbital, as between the atoms. Most metals' empty p shells aren't projected on, so their neighbours' counts and shares take in part of that weight.", "The empty d shell of Ba is projected on for the shares, and not for the counts.", "The d shells of Ba and La are wide enough to take in part of the neighbours' states, so their weight in the filled states can be too high.", "The f shell of La is empty in the free atom, so its count is mixed in from other states, and its weight in the filled states depends much on the projection.", "These states are calculated without spin–orbit coupling, which would split Ba 5p.", "The remaining notes are on the crystal's structure and ground state.", "In our tests on ten oxides and oxychlorides of divalent Cu, the gap in r²SCAN with a U missed measured ones by 0.4 eV on average, and was from 1.0 too narrow to 0.4 too wide.", "r²SCAN+U can choose the wrong magnetic order, or give one to a crystal that really has none."], "caution": "The crystal's structure or ground state is in some doubt; see the notes after the results.", "values": {"filled_shells": {"Ba 5p": {"electrons_per_atom": 5.9, "centre_eV": -10.94, "lower_mark_eV": -11.2, "upper_mark_eV": -9.7}, "La 5d": {"electrons_per_atom": 1.2, "centre_eV": -2.71, "lower_mark_eV": -5.1, "upper_mark_eV": -1.2}, "La 4f": {"electrons_per_atom": 0.2, "centre_eV": -1.48, "lower_mark_eV": -4.1, "upper_mark_eV": -0.5}, "Cu 3d": {"electrons_per_atom": 9.2, "centre_eV": -3.54, "lower_mark_eV": -5.1, "upper_mark_eV": -1.3}, "Nb 4d": {"electrons_per_atom": 2.6, "centre_eV": -4.12, "lower_mark_eV": -5.8, "upper_mark_eV": -2.5}, "O 2p": {"electrons_per_atom": 5.1, "centre_eV": -2.35, "lower_mark_eV": -4.8, "upper_mark_eV": -0.7}}, "shares_within_0.3_eV_of_the_valence_band_top_percent": {"O 2p": 73, "Cu 3d": 21, "La 4f": 1, "La 5d": 1, "the rest": 4}, "shares_within_0.3_eV_of_the_conduction_band_bottom_percent": {"Cu 3d": 67, "O 2p": 19, "La 4f": 1, "La 5d": 1, "the rest": 13}, "shares_of_the_highest_filled_state_percent": {"O 2p": 76, "Cu 3d": 19, "La 4f": 1, "La 5d": 1, "the rest": 3}, "shares_of_the_lowest_empty_state_percent": {"Cu 3d": 70, "O 2p": 13, "La 4f": 1, "La 5d": 1, "the rest": 15}}, "structure": {"cell": {"a": 5.61, "c": 24.182}, "sites": [["Ba", "8g", 0, 0.5, 0.0973], ["La", "4b", 0, 0.5, 0.25], ["Cu", "8f", 0, 0, 0.1768], ["Nb", "4c", 0, 0, 0], ["O", "8f", 0, 0, 0.0809], ["O", "8h", 0.2121, 0.7121, 0], ["O", "16l", 0.2493, 0.7493, 0.3149]], "relaxed_in": "r²SCAN+U (U = 3 eV on Cu)", "starting_structure": "a calculated one from the Materials Project"}, "ground_state": {"method": "r²SCAN+U", "program": "our DFT code", "energy_above_hull_meV_per_atom": 0, "magnetic_order": "antiferromagnetic"}, "notes_on_the_results": {"notes": ["The highest energy at which Ba 5p holds most of the states is −10.60 eV, and the next band begins 4.40 eV above that.", "The remaining notes are on the crystal's structure and ground state.", "The electrons with a U may settle in several states, and this is the lowest that a search found in this cell."]}, "run_times": {"this_property": ["Our DFT code, r²SCAN+U single point with density of states, 2 runs (28 atoms, 5×5×5 k-mesh, 10×10×10 k-mesh for the density of states, spin-polarised): 2.5 to 2.6 min each on 16 vCPUs (AMD EPYC).", "Of these, the runs added for the analysis of the shells (methods run: r²SCAN+U) used 41 vCPU-minutes.", "Of these, the runs added for the analysis of the band edges (methods run: r²SCAN+U) used 42 vCPU-minutes.", "A calculation may also rest on runs that weren't added for it."]}}